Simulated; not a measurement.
{"formula": "Cs4WF10", "space_group": "I4", "property": "relaxed structure and formation energy", "method": {"name": "r²SCAN", "program": "dft", "known_error": "On oxides and halides in our tests, it missed measured formation enthalpies by 0.07 eV per atom and volumes by 1% on average. Its competing phases and elements may have used any of our builds. Put on one zero, their energies agreed within 0.13 meV per atom in nine of ten, but about one magnetic run in fifty ended in another state."}, "notes": ["The values with spin–orbit coupling rest on a further run, with no atom moved. All the others leave it out.", "The hull is built from a list of measured and predicted phases of these elements, in the same method. Most of those were relaxed by a learned potential and then loosely by DFT, which in a few left the potential's cell as it was.", "In our tests the cohesive energies of 22 transition metals missed by 0.4 eV per atom on average, and a compound carries its elements' errors in proportion.", "A label such as F1 counts that element's sites, in the structure's order.", "The formation energy is relative to bcc Cs, bcc W and F₂ molecules.", "Our list of phases has no other structure of this formula, so none was compared.", "The gap of a halide in r²SCAN is typically 25 to 35% too narrow, by our tests."], "caution": "Some of these results are doubtful; see the notes after them.", "values": {"formation_energy_eV_per_atom": -2.975, "energy_above_hull_meV_per_atom": 0, "cohesive_energy_eV_per_atom": 4.27, "band_gap_eV": 2.49, "gap_is_direct": false, "least_direct_gap_eV": 2.51, "density_g_per_cm3": 4.33, "volume_Å3_per_atom": 23.17, "magnetic_order": "none", "formation_energy_with_spin_orbit_eV_per_atom": -2.971, "band_gap_with_spin_orbit_eV": 2.46, "least_direct_gap_with_spin_orbit_eV": 2.48, "dimensions_of_bonding": 3, "is_polar": true, "nearest_neighbours_Å": {"W–F": 1.94, "Cs–F": 2.77}, "neighbours": {"Cs": "8 F at 2.77 to 3.42 Å", "W": "8 F (4 at 1.94 and 4 at 1.95 Å) [WF₈ square antiprism]", "F1": "4 Cs (2 at 2.77 and 2 at 2.78 Å)", "F2": "1 W at 1.95 Å and 3 Cs (1 at 3.03 and 2 at 3.17 Å)", "F3": "1 W at 1.94 Å and 3 Cs (1 at 3.28, 1 at 3.33 and 1 at 3.42 Å)"}, "lowest_mixture_of_other_formulas": [{"formula": "CsWF7", "space_group": "Pa-3", "share_of_atoms": 0.6, "formation_energy_eV_per_atom": -3.022, "structure_is_from": "the Materials Project"}, {"formula": "CsF", "space_group": "Fm-3m", "share_of_atoms": 0.4, "formation_energy_eV_per_atom": -2.856, "structure_is_from": "the Materials Project"}], "energy_above_that_mixture_meV_per_atom": -20}, "structure": {"cell": {"a": 10.073, "c": 6.849}, "sites": [["Cs", "8c", 0.1223, 0.3213, 0], ["W", "2a", 0, 0, 0.4252], ["F", "4b", 0, 0.5, 0.2489], ["F", "8c", 0.0666, 0.8524, 0.2684], ["F", "8c", 0.0578, 0.1522, 0.5767]], "relaxed_in": "r²SCAN", "before_relaxation": {"source": "a guess, made by putting other elements into another crystal's structure, and relaxing or resizing it with learned potentials", "space_group": "I4", "cell": {"a": 10.196, "c": 6.735}, "sites": [["Cs", "8c", 0.1173, 0.3198, 0], ["W", "2a", 0, 0, 0.4873], ["F", "4b", 0, 0.5, 0.2496], ["F", "8c", 0.0159, 0.8403, 0.3303], ["F", "8c", 0.1032, 0.1233, 0.6439]]}}, "notes_on_the_results": {"notes": ["DFT reaches this structure both by itself and after a learned potential has taken the relaxation's first steps. No distortion of lower symmetry was looked for, except any that an order of spins or orbitals brings, so the crystal may be unstable against one.", "The crystal's relaxation moved far from the starting structure.", "No moments survive from a start with parallel spins.", "The band gap is indirect, from Γ to the zone-boundary point k = (1, 0, 0). The least direct gap lies at the zone-boundary point k = (1, 0, 0). Here k is in the reciprocal axes of the conventional cell."]}, "run_times": {"relaxation_and_ground_state": ["The learned potential PET-MAD, first guess at the structure, which DFT may not use (15 atoms): 12 s on 4 vCPUs (AMD EPYC).", "r²SCAN single point, 4 runs (15 atoms): from 15 s (108 k-points) to 36 s (32 k-points, spin-polarised) on 4 vCPUs, summing to 98 s.", "r²SCAN relaxation, 2 runs (15 atoms): 15 s (3×3×3 k-mesh, 6 steps) and 56 s (32 k-points, 7 steps) on 4 vCPUs.", "r²SCAN single point with band energies, 2 runs (15 atoms, 32 k-points): 23 s (bands at 6 k-points) and 43 s (bands at 37 k-points) on 4 vCPUs (Intel Xeon).", "r²SCAN+SOC single point with band energies (15 atoms, 3×3×3 k-mesh, bands at 8 k-points): 18 s on 16 vCPUs (Intel Xeon).", "Together these used 21 vCPU-minutes."]}}